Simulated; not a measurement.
{"guest": "Ag", "face": "IrSi(011)", "about": "Ag in place of Si, from the face inwards. That bears on whether it gathers at the face of a growing film of IrSi, or is buried in it. The face was cut from the crystal with a = 5.56, b = 3.29, c = 6.27 Å, with Si outermost.", "method": "Plane-wave PAW DFT in VASP 6.6.1, with its usual datasets at 450 eV. rev-vdW-DF2 made the structures, from the proposals of the learned potential PET-MAD. RPBE, BEEF-vdW and r²SCAN+rVV10 are single points on those, with all lengths scaled to each one's own lattice. The face is an ideal one, in a small cell with no other defect, and energies are electronic unless they say otherwise. The slab is Ir32Si32, 10.3 Å thick with its lowest 20 atoms held, in a cell of 0.79 nm² by 24.1 Å. Its k-mesh is 3×3 for structures and 4×4 shifted for energies, which are extrapolated from a Gaussian smearing of 0.2 eV, and have a dipole correction. The slab's runs have no spin, and each state was tested for a magnet from one start in rev-vdW-DF2. Against rev-vdW-DF2's, lengths are +0.6% in RPBE, +0.3% in BEEF-vdW, -0.5% in r²SCAN+rVV10. The guest is counted from solid Ag, and the atom that it replaces from solid Si, which needn't be in equilibrium with this compound.", "search": "One Si atom was replaced in each of 4 of its planes. At each site, PET-MAD relaxed 32 starts up to 1.5 Å off the site, and DFT the lowest one or two that stayed within 2.4 Å of it and left the other atoms on theirs. Any structure in which whole planes of the film had slid was set aside, even if lower, since these values are for the unfaulted film. The guest may be lower between the atoms, on top of the face, or where a neighbour has filled the site, none of which is sought here, and nor is any barrier.", "known_errors": ["Our check against measurements, mostly quoted ones, had only lone atoms in pure metals, with no halogen and only two on a lattice site. It added the interstitials' zero-point energies. For the deepest H's energy against the enthalpy of solution in the bulk, in 14 cases (H), rev-vdW-DF2 was off by a mean 0.11 eV (24% of their mean size), and by 21% in the changes between them, which met our mark. The first figure is 42% in RPBE, 52% in BEEF-vdW and 23% in r²SCAN+rVV10. For the face's state against the deepest, beside the enthalpy of segregation, in 15 cases (C, S, Si and H), rev-vdW-DF2 was off by a mean 0.29 eV (23% of their mean size), and by 56% in the changes between them, which missed our mark. The first figure is 25% in RPBE, 25% in BEEF-vdW and 30% in r²SCAN+rVV10. Those on a lattice site were off by 0.70 eV (50%) and 0.75 eV (79%), against measurements that we had marked beforehand as weak.", "In random samples, the differences between a case's states and tops moved by a mean 0.01 eV (1% of their mean size) and at most 0.10 eV, in 174 cases, with two more k-points each way in rev-vdW-DF2. Lone atoms' formation energies then moved by a mean 0.01 eV (1% of their mean size) and at most 0.14 eV, in 171 cases. The Bader charges' grid wasn't tested.", "Our DFT code, a second code with its own datasets, differed on the energies between states and tops by a mean 0.02 eV (1% of their mean size) and at most 0.14 eV, in 122 cases, and in r²SCAN+rVV10 by a mean 0.02 eV (1% of their mean size) and at most 0.15 eV, in 122 cases. It didn't repeat the formation energies.", "On lattice sites, a larger slab moved those differences in rev-vdW-DF2 by a mean 0.11 eV (13% of their mean size) and at most 0.53 eV, in 18 cases, and the formation energies by a mean 0.09 eV (5% of their mean size) and at most 0.59 eV, in 20 cases.", "Between the atoms, a larger slab moved those differences in rev-vdW-DF2 by a mean 0.08 eV (4% of their mean size) and at most 0.37 eV, in 9 cases, and the formation energies by a mean 0.05 eV (4% of their mean size) and at most 0.20 eV, in 9 cases.", "With three times the starts, on the same potential, 1 of 119 states and 1 of 15 tops were new or over 0.05 eV lower."], "sites": [{"site_under_the_outermost_atoms_Å": 0.0, "the_guest_lies": "in the site", "formation_energy_eV": {"rev-vdW-DF2": 1.89, "RPBE": 1.75, "BEEF-vdW": 1.67, "r²SCAN+rVV10": 2.07, "range": "0.40 eV, 22% of their mean size", "signs": "agree"}, "energy_over_that_at_4.5_Å_eV": {"rev-vdW-DF2": -1.62, "RPBE": -1.82, "BEEF-vdW": -2.01, "r²SCAN+rVV10": -1.8, "range": "0.39 eV, 22% of their mean size", "signs": "agree"}, "in_rev-vdW-DF2": {"move_off_the_site_Å": 0.65, "height_over_the_clean_face's_outermost_atoms_Å": 0.65, "nearest_neighbours_Å": {"Ir": [2.75, 2.76, 2.8, 2.81], "Si": [2.87]}, "bader_charge_e": 0.11, "largest_move_of_a_film_atom_Å": 0.21, "it_and_its_neighbours_Å": "Ag 0.00 0.00 0.65; Ir -2.40 0.45 -0.63; Ir 2.33 0.46 -0.77; Ir 1.02 -2.02 -1.00; Ir -0.27 2.30 -0.94; Si -1.31 -1.53 -1.40"}}, {"site_under_the_outermost_atoms_Å": 1.5, "the_guest_lies": "in the site", "formation_energy_eV": {"rev-vdW-DF2": 3.35, "RPBE": 3.42, "BEEF-vdW": 3.49, "r²SCAN+rVV10": 3.7, "range": "0.35 eV, 10% of their mean size", "signs": "agree"}, "energy_over_that_at_4.5_Å_eV": {"rev-vdW-DF2": -0.16, "RPBE": -0.15, "BEEF-vdW": -0.2, "r²SCAN+rVV10": -0.17, "range": "0.05 eV, 29% of their mean size", "signs": "agree"}, "in_rev-vdW-DF2": {"move_off_the_site_Å": 0.34, "height_over_the_clean_face's_outermost_atoms_Å": -1.64, "nearest_neighbours_Å": {"Si": [2.63, 3.0, 3.2], "Ir": [2.63, 2.64, 2.64, 2.64, 2.67, 2.67]}, "bader_charge_e": 0.01, "largest_move_of_a_film_atom_Å": 0.44, "it_and_its_neighbours_Å": "Ag 0.00 0.00 -1.64; Si -1.33 -1.58 -0.02; Ir 0.89 -2.22 -0.55; Ir 2.25 0.36 -0.32; Ir -0.69 -1.02 -3.97; Ir 0.66 1.57 -3.66; Ir -0.26 2.42 -0.54; Ir -2.37 0.52 -0.52; Si -2.79 -0.53 -2.62; Si 2.87 1.07 -2.57"}}, {"site_under_the_outermost_atoms_Å": 2.7, "the_guest_lies": "in the site", "formation_energy_eV": {"rev-vdW-DF2": 3.56, "RPBE": 3.57, "BEEF-vdW": 3.59, "r²SCAN+rVV10": 3.86, "range": "0.30 eV, 8% of their mean size", "signs": "agree"}, "energy_over_that_at_4.5_Å_eV": {"rev-vdW-DF2": 0.05, "RPBE": 0.0, "BEEF-vdW": -0.1, "r²SCAN+rVV10": -0.02, "range": "0.15 eV, of values near zero", "signs": "differ"}, "in_rev-vdW-DF2": {"move_off_the_site_Å": 0.24, "height_over_the_clean_face's_outermost_atoms_Å": -2.44, "nearest_neighbours_Å": {"Ir": [2.64, 2.65, 2.68, 2.7, 2.71, 2.73], "Si": [2.88, 2.88, 3.07, 3.17]}, "bader_charge_e": 0.07, "largest_move_of_a_film_atom_Å": 0.48, "it_and_its_neighbours_Å": "Ag 0.00 0.00 -2.44; Ir 0.52 1.17 -0.13; Ir 0.24 -2.41 -3.52; Ir -0.92 2.22 -3.63; Ir -0.86 -1.47 -0.36; Ir -2.29 -0.38 -3.84; Ir 2.36 -0.49 -3.71; Si 1.32 1.60 -4.43; Si 2.63 0.66 -1.47; Si 1.46 -1.00 0.06; Si -1.80 0.63 0.09"}}, {"site_under_the_outermost_atoms_Å": 4.5, "the_guest_lies": "in the site", "formation_energy_eV": {"rev-vdW-DF2": 3.51, "RPBE": 3.57, "BEEF-vdW": 3.69, "r²SCAN+rVV10": 3.87, "range": "0.36 eV, 10% of their mean size", "signs": "agree"}, "in_rev-vdW-DF2": {"move_off_the_site_Å": 0.44, "height_over_the_clean_face's_outermost_atoms_Å": -4.45, "nearest_neighbours_Å": {"Ir": [2.62, 2.64, 2.66, 2.66, 2.66, 2.68], "Si": [2.81, 2.99]}, "bader_charge_e": 0.04, "largest_move_of_a_film_atom_Å": 0.64, "it_and_its_neighbours_Å": "Ag 0.00 0.00 -4.45; Ir -0.65 -1.03 -6.77; Ir 0.95 -2.26 -3.48; Ir -0.33 2.41 -3.39; Ir 0.71 1.56 -6.49; Ir -2.37 0.45 -3.33; Ir 2.35 0.29 -3.21; Si -1.32 -1.66 -2.62; Si -2.75 -0.54 -5.50"}}], "doubts": ["Some of these results are doubtful; see the notes after them."], "notes_on_the_results": {"doubts": ["The state at 1.5 Å isn't the lowest that was found. A structure with the guest over 2.4 Å from the site lies 0.31 eV lower, in rev-vdW-DF2 on the structures' mesh, and such structures weren't sought for themselves.", "The state at 4.5 Å has a whole plane of the film shifted sideways by 0.4 Å, so its energy may depend on the slab's size."]}, "run_times": ["rev-vdW-DF2 single points on a crystal at several volumes in VASP, 3 runs (1 to 8 atoms): 347 to 931 s each on 16 vCPUs (AMD EPYC).", "RPBE single points on a crystal at several volumes in VASP, 3 runs (1 to 8 atoms): 23 to 225 s each on 16 vCPUs (AMD EPYC).", "BEEF-vdW single points on a crystal at several volumes in VASP, 3 runs (1 to 8 atoms): 395 to 875 s each on 16 vCPUs (AMD EPYC).", "r²SCAN+rVV10 single points on a crystal at several volumes in VASP, 3 runs (1 to 8 atoms): 118 to 589 s each on 16 vCPUs (AMD EPYC).", "a search with the learned potential PET-MAD, 5 runs (64 atoms): 55 to 78 s each on 16 vCPUs (AMD EPYC).", "rev-vdW-DF2 relaxation of a slab in VASP, with the learned potential PET-MAD choosing the steps, 7 runs (64 atoms): 779 to 1,583 s each on 16 vCPUs (AMD EPYC).", "rev-vdW-DF2 single point on a slab in VASP, with Bader's charges by critic2, 5 runs (64 atoms): 473 to 665 s each on 16 vCPUs (AMD EPYC).", "RPBE, BEEF-vdW and r²SCAN+rVV10 single points on a slab in VASP, 5 runs (64 atoms): 1,654 to 2,441 s each on 16 vCPUs (AMD EPYC, Intel Xeon).", "rev-vdW-DF2 test for spin in VASP, 5 runs (64 atoms): 1,077 to 3,601 s each on 16 vCPUs (AMD EPYC, Intel Xeon)."]}